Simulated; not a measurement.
{"formula": "CuSe2O5", "space_group": "C2/c", "property": "electric field gradients and quadrupole couplings", "method": {"name": "r²SCAN+rVV10", "program": "dft", "known_error": "In our tests on 74 crystals, none a known magnet or with a U, 83 quadrupole couplings lay typically 10% from the measured ones, but small ones can be far off, and in four salts with nearly degenerate d orbitals Fe's Mössbauer splittings were mostly 1.6 to 3 times too large."}, "notes": ["The gradients are for atoms at rest. Vzz is the tensor's principal value of largest size. A coupling is the size of eQVzz/h, for the isotope's tabulated quadrupole moment Q (Stone, IAEA, INDC(NDS)-0833, 2021). A site's number counts its element's sites in the structure's order.", "The gradients are those of the magnetic state, whose order, uneven filling of the orbitals or slight distortion can give a site a gradient or an asymmetry that the structure's symmetry forbids. Where it makes a site's atoms differ, the largest is given. An NQR line leaves out the hyperfine field of that order, which would split it.", "The remaining notes are on the crystal's structure and ground state.", "Without a U, the gap in r²SCAN+rVV10 of a compound with moments on an open d shell can be several times too narrow.", "r²SCAN+rVV10 can choose the wrong magnetic order, or give one to a crystal that really has none."], "caution": "Some of these results are doubtful; see the notes after them.", "structure": {"cell": {"a": 12.25, "b": 4.916, "c": 7.764, "beta": 112.13}, "sites": [["Cu", "4a", 0, 0, 0], ["Se", "8f", 0.1417, 0.4394, 0.3323], ["O", "4e", 0, 0.6198, 0.25], ["O", "8f", 0.1261, 0.2307, 0.1549], ["O", "8f", 0.1268, 0.2298, 0.4937]], "relaxed_in": "r²SCAN+rVV10", "starting_structure": "a measured one from the Crystallography Open Database"}, "values": {"sites": {"Cu": {"Vzz_1e21_V_per_m2": -11.0, "asymmetry": 0.06, "Vzz_axis": "at 85° to its shortest bond (to O)", "isotope": "63Cu", "quadrupole_coupling_size_MHz": 58.5, "highest_NQR_line_MHz": 29.3}, "Se": {"Vzz_1e21_V_per_m2": -39.4, "asymmetry": 0.45}, "O1": {"Vzz_1e21_V_per_m2": 14.3, "asymmetry": 0.88, "isotope": "17O", "quadrupole_coupling_size_MHz": 8.84, "highest_NQR_line_MHz": 2.38}, "O2": {"Vzz_1e21_V_per_m2": 14.6, "asymmetry": 0.36, "isotope": "17O", "quadrupole_coupling_size_MHz": 9.04, "highest_NQR_line_MHz": 2.65}, "O3": {"Vzz_1e21_V_per_m2": 14.4, "asymmetry": 0.42, "isotope": "17O", "quadrupole_coupling_size_MHz": 8.89, "highest_NQR_line_MHz": 2.58}}}, "ground_state": {"method": "r²SCAN+rVV10", "program": "dft", "energy_above_hull_meV_per_atom": 0, "magnetic_order": "antiferromagnetic"}, "notes_on_the_results": {"notes": ["By Löwdin's projections, Cu's d orbitals hold 9.29 electrons, and dxy + dx²−y² − (dxz + dyz)/2 − dz² is −0.59, with z along the axis of Vzz. These counts move charge from anions to cations, so they compare only between sites with like neighbours, and to about 0.03 electron. A positive imbalance makes Vzz more positive, but uneven p orbitals, which aren't counted, often outweigh it.", "Where the asymmetry is near 1, Vzz's sign and axis say little."]}, "run_times": {"this_property": ["r²SCAN+rVV10 single point with electric field gradients (32 atoms, 96 k-points, spin-polarised): 81 s on 16 vCPUs (Intel Xeon).", "r²SCAN+rVV10 single point (32 atoms, 96 k-points, spin-polarised): 52 s on 16 vCPUs (AMD EPYC).", "Together these used 35 vCPU-minutes."]}}